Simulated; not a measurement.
{"formula": "Zr4Ir2In5", "space_group": "P2/m", "property": "optical response and colour of a metal", "method": {"name": "r²SCAN", "program": "dft", "known_error": "In our tests on 21 metals, its reflectance near 633 nm missed the measured one by 4 percentage points in the median, but by 19 to 28 in copper, TiN and AuAl₂, and in an earlier test by 38 in VN."}, "notes": ["The spectrum is that of independent particles, without local fields or spin–orbit coupling. The free electrons' damping isn't calculated, but taken as 0.1 eV. The transitions between bands are smeared by 0.1 eV, and their lifetimes, which would smooth peaks and dips, are left out.", "A reflectance is a flat surface's at normal incidence, and the colour is that of its mirror reflection in daylight. They and ε are means over polarisations. The film is free-standing and has that mean ε, and the sunlight is AM1.5G. The sphere is far smaller than the wavelength, and a value for a range is a mean over photon energy. The dip is the lowest clear local minimum from 390 to 750 nm, and its place is only rough.", "The lowest plasmon is taken as the first energy at which ε₁ rises through zero with an ε₂ under 2, or under 5 if that zero is sharp. The strongest peak of energy loss can lie far higher. Over 8 eV ε₁ often grazes zero, so the plasmon can be many eV wide, and another zero could have counted. Its energy hasn't been tested against measurement."], "structure": {"cell": {"a": 7.574, "b": 3.312, "c": 9.373, "beta": 94.11}, "sites": [["Zr", "2m", 0.2862, 0, 0.5626], ["Zr", "2m", 0.3151, 0, 0.1451], ["Ir", "2n", 0.4199, 0.5, 0.3606], ["In", "1b", 0, 0.5, 0], ["In", "2n", 0.0372, 0.5, 0.3268], ["In", "2n", 0.3387, 0.5, 0.859]], "relaxed_in": "r²SCAN", "starting_structure": "a calculated one, made by putting other elements into a structure from the Materials Project or the Crystallography Open Database and relaxing it with the learned potential PET-OMat"}, "values": {"unscreened_plasma_energy_of_free_electrons_eV": 3.42, "least_unscreened_plasma_energy_over_polarisations_eV": 2.14, "polarisation_of_plasmon_and_onset": "in the direction in which the crystal conducts best", "lowest_plasmon_eV": 13.67, "interband_onset_eV": null, "reflectance_percent": {"450 nm": 51, "550 nm": 54, "633 nm": 55, "650 nm": 56}, "permittivity_at_633_nm": {"ε1": 1.4, "ε2": 23}, "dip_in_reflectance": {"wavelength_nm": 400, "reflectance_percent": 47}, "interband_ε2": {"0.5 eV": 56, "0.75 eV": 44, "1 eV": 40, "1.25 eV": 34, "1.5 eV": 29, "2 eV": 22, "3 eV": 15, "5 eV": 12}, "colour_CIELAB": {"L*": 78, "a*": 0, "b*": 3, "C*": 3}, "sunlight_absorbed_by_an_opaque_piece_percent": 42, "daylight_through_a_10_nm_film_percent": 21, "width_of_hyperbolic_range_eV": 0.0, "absorption_of_a_small_sphere_in_water_um2_per_um3": {"400 to 700 nm": 14, "700 to 1350 nm": 4.4}, "mean_interband_ε2_from_800_to_2500_nm": 39}, "ground_state": {"method": "r²SCAN", "program": "dft", "energy_above_hull_meV_per_atom": 31, "magnetic_order": "none"}, "notes_on_the_results": {"notes": ["The free electrons' plasma energy is 3.42 eV (4.6 along b, 3.1 at 24° from c and 2.1 at 20° from a). The plasmon is given for light polarised in the direction in which the crystal conducts best. That polarisation's ε₁ first rises through zero at 2.80 eV, but with an ε₂ of 16 that is too damped to count as a plasmon. The lowest zero that is sharp, or has little loss, is the plasmon at 13.67 eV.", "For light polarised in the direction in which the crystal conducts best, the ε₂ of the transitions between bands is already over 1 at 0.3 eV, the lowest energy that is looked at, so no onset is given. A clear window, in which it stays under 1 just above the plasmon, is looked for only where the plasmon lies under 5 eV.", "At 633 nm, by axis, ε is −1.8 + 22i along b, 0.34 + 20i along c and 5.7 + 26i along a. Depending on the polarisation, the reflectance runs from 53 to 57%, a contrast of 3 points by the unrounded values.", "The absorption of a small sphere of it in water has no strong, clear peak between 0.5 and 5 eV, but rises to 44 μm² per μm³ by 5 eV. The sphere's plasmon needs ε₁ near −3.5 and a small ε₂.", "From 0.3 eV, the lowest energy that is looked at, to 2.51 eV, ε₁ is negative for one polarisation and positive for another, and that is the widest of several such stretches. But to count as hyperbolic it has to be larger in size than ε₂ in both, and no such range is 0.05 eV wide. Within that stretch it comes nearest at 0.45 eV, where ε is −57 + 75i along b and 25 + 54i at 16° from a."]}, "run_times": {"this_property": ["r²SCAN single point with independent-particle optics (11 atoms, 264 k-points, 132-point k-mesh for the optics, 173 bands, k·p interpolation between the k-points): 60 s on 16 vCPUs (AMD EPYC)."]}}